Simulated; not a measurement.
{"formula": "CuMn2Se4", "space_group": "Fd-3m", "property": "magnetic ground state among collinear orders", "method": {"name": "r²SCAN", "program": "dft", "known_error": "On metals of V to Ni other than oxides and halides in our tests, it told rightly whether a magnet has a net moment or is an antiferromagnet in 82 of 96, made strong magnets' net moments 14% too large on average, and gave moments to 13 of 22 that have no magnetic order. Its competing phases and elements may have used any of our builds. Put on one zero, their energies agreed within 0.13 meV per atom in nine of ten, but about one magnetic run in fifty ended in another state."}, "notes": ["The moments are spins alone, and a site's is that within a sphere whose radius is about 0.4 of its atom's shortest bond.", "The polarisation is averaged over about 0.1 eV.", "Moments that are too large can reverse the polarisation's sign, as they do in iron.", "In our tests r²SCAN made most magnetic metals' net moments too large, a few by over half. A weak moment can be several times too large, and even a large one may not be real.", "Without a U, r²SCAN can turn an insulating sulfide or selenide with moments into a metal, as r²SCAN did GaV₄S₈ in our tests, though most such metals had no gap in HSE06 either."], "caution": "Some of these results are doubtful; see the notes after them.", "structure": {"origin_choice": 2, "cell": {"a": 10.456}, "sites": [["Cu", "8a", 0.125, 0.125, 0.125], ["Mn", "16d", 0.5, 0.5, 0.5], ["Se", "32e", 0.2564, 0.2564, 0.2564]], "relaxed_in": "r²SCAN", "starting_structure": "a calculated one, made by putting other elements into a structure from the Materials Project or the Crystallography Open Database and relaxing it with the learned potential PET-OMat"}, "values": {"magnetic_order": "ferromagnetic", "kind_of_order_is_decided_in_this_method": true, "net_moment_μB_per_formula_unit": 7.0, "magnetisation_T": 0.57, "site_moments_μB": {"Cu": -0.16, "Mn": 3.74, "Se": -0.13}, "spin_polarisation_at_fermi_level_percent": 97, "list_of_orders": [{"order": "parallel spins", "energy_meV_per_magnetic_atom": 0}, {"order": "spins opposed in 2/3 of the Mn–Mn pairs at 3.70 Å and 2/3 at 6.40 Å", "energy_meV_per_magnetic_atom": 64}, {"order": "spins opposed in 1/4 of the Mn–Mn pairs at 3.70 Å and half at 6.40 Å", "energy_meV_per_magnetic_atom": 84}, {"order": "spins opposed in 1/3 of the Mn–Mn pairs at 3.70 Å and 2/3 at 6.40 Å", "energy_meV_per_magnetic_atom": 101}]}, "ground_state": {"method": "r²SCAN", "program": "dft", "energy_above_hull_meV_per_atom": 0}, "notes_on_the_results": {"notes": ["By their coarse meshes of k-points, the list's energies can be several meV off.", "This is the lowest state found from five collinear starts. The list's distances and energies, per Mn, are from rougher runs with fewer k-points, on the structure relaxed from parallel spins. With the two compared states relaxed and with the full k-points, the best other state lies 60 meV per Mn higher. The list leaves out further states, from +129 up.", "The Mn ions lie on a symmetry axis and, by a rough count from the net moment, may have their d level partly filled, and no run started from a Jahn–Teller distortion that alternates from ion to ion. So r²SCAN could have missed a gap that needs such a distortion, or an order of the orbitals or charges.", "The minority spin has a gap of 0.48 eV, with the Fermi level within 0.05 eV of its lower edge."]}}